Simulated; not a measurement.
{"formula": "ZnMoN2", "space_group": "P6_3mc", "property": "elastic stiffness", "method": {"name": "r²SCAN, from the stresses under strains of about 1% with the atoms relaxed, at 0 K", "program": "dft", "known_error": "In our tests of r²SCAN on semiconductors and insulators without moments, the bulk modulus was typically 6% from the measured one (167 crystals), and the shear modulus 4%, mostly too high (57)."}, "notes": ["The constants are the independent ones, in Voigt's notation, with x along a and y in the plane of a and b.", "The first three moduli are a polycrystal's, as Hill's means of Reuss's and Voigt's bounds, and they give the sound speeds and the Debye temperature. The hydrostatic bulk modulus is a single crystal's, in the limit of zero pressure. The minimum conductivity is Cahill's estimate of what vibrations alone would carry in the same solid fully disordered, at high temperature, and isn't the crystal's.", "An elastically stable crystal can still have unstable vibrations."], "caution": "The crystal's structure or ground state is in some doubt; see the notes after the results.", "values": {"bulk_modulus_GPa": 256, "shear_modulus_GPa": 125, "young_modulus_GPa": 323, "poisson_ratio": 0.29, "elastically_stable": true, "elastic_constants_GPa": {"C11": 454, "C12": 149, "C13": 111, "C33": 673, "C44": 71.6}, "density_g_per_cm3": 7.49, "hydrostatic_bulk_modulus_GPa": 253, "bulk_modulus_bounds_GPa": [253, 258], "shear_modulus_bounds_GPa": [111, 140], "universal_anisotropy_index": 1.3, "bulk_over_shear_modulus": 2.04, "young_moduli_along_x_y_z_GPa": [396, 396, 632], "linear_compressibilities_along_x_y_z_per_TPa": [1.47, 1.47, 1.0], "longitudinal_sound_speed_km_per_s": 7.51, "transverse_sound_speed_km_per_s": 4.09, "mean_sound_speed_km_per_s": 4.56, "debye_temperature_K": 620, "minimum_lattice_thermal_conductivity_W_per_m_K": 1.8}, "structure": {"cell": {"a": 2.915, "c": 11.409}, "sites": [["Zn", "2b", "1/3", "2/3", 0], ["Mo", "2b", "1/3", "2/3", 0.2294], ["N", "2b", "1/3", "2/3", 0.6125], ["N", "2b", "1/3", "2/3", 0.8355]], "relaxed_in": "r²SCAN", "starting_structure": "a calculated one from the Materials Project"}, "ground_state": {"method": "r²SCAN", "program": "dft", "energy_above_hull_meV_per_atom": 8, "magnetic_order": "none"}, "notes_on_the_results": {"notes": ["The remaining notes are on the crystal's structure and ground state.", "In r²SCAN, a gap as narrow as this crystal's is often half the real one, or less."]}, "run_times": {"this_property": ["r²SCAN relaxation in a fixed cell for the elastic constants, 4 runs (8 atoms, 3,174 k-points, 5 steps): 35 s to 1.7 min each on 16 vCPUs, summing to 4.7 min."]}}